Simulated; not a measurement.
{"fragment": "CH3NH", "formula": "CH4N", "face": "ZrSi₂(021)", "about": "Part of a network of reactions for the thermal atomic layer deposition of ZrSi2 on itself. The slab was cut from the crystal at rev-vdW-DF2's lattice (a = 3.698, b = 14.789, c = 3.674 Å), and is 8.9 Å thick, with its lowest 56% of atoms held and Si outermost. In rev-vdW-DF2 it had the lowest surface energy, by only 2.8%, of 36 endings of 9 low-index faces that aren't polar, each in its smallest cell, at chemical potentials midway between those of the film's equilibria with its two neighbouring solids. In rev-vdW-DF2's tests of this slab with Cl, CO and an adatom, a finer k-mesh than the energies' moved an energy of adsorption by up to 0.02 eV (1.3%), a wider cell (where the site was the same) by 0.03 eV (2.3%), and more held layers by 0.10 eV (7.1%), where the percentages are of those energies' mean size. By rev-vdW-DF2's static energies this ending would take up more Si even at the film's Si-poor limit, so a lone fragment here binds to a face that would probably be partly covered.", "method": "Plane-wave PAW DFT. rev-vdW-DF2 made the structures and vibrations, from starts that learned potentials proposed, and r²SCAN+rVV10, optB88-vdW and RPBE are single points on those structures. optB88-vdW is close kin to rev-vdW-DF2, so their agreement shows little, and RPBE has no dispersion, so it binds large fragments too weakly. A star marks what is adsorbed. Each fragment is alone in its cell on a clean face, where a film that grows is crowded and rough. Energies are electronic, with no zero-point energy unless they say so. The slab is Zr18Si36, with its lowest 30 atoms held, in a cell of 0.92 nm² by 25 Å, with a dipole correction. Its k-mesh is 2×2 shifted for structures and 3×3 for energies, which are extrapolated from a Gaussian smearing of 0.2 eV. Each energy had a search for lower electronic states. rev-vdW-DF2's also tested for a magnet, and the other methods have spin only where it found one. Free molecules and solids were relaxed in rev-vdW-DF2 too, in cells and meshes of their own, and each method has one cutoff for them and the slab. Atoms count as bonded within 1.22 times the sum of their covalent radii plus 0.1 Å, and hollows of different stacking aren't told apart. Wavenumbers are with the slab held still, so by the reduced mass the stretch of a bond to one of its atoms is too low, by up to about half where that atom is much the lighter.", "search": "The learned potential PET-MAD relaxed 40 starts, which were made by docking it at random sites. It then tried 16 changes to the lowest. Another learned potential relaxed 96 more starts. DFT relaxed 2 of the proposed structures.", "known_errors": ["Against 9 binding energies of H, O and small molecules on Ru, Rh and Ir, derived from measurements, the mean absolute error was 0.33 eV (29% of the mean size) in rev-vdW-DF2, 0.49 (43%) in r²SCAN+rVV10, 0.33 (29%) in optB88-vdW and 0.29 (25%) in RPBE. In rev-vdW-DF2, all of them were too strong. RPBE's error is mostly that of NH₃ and two alkanes, which it binds too weakly or not at all. In rev-vdW-DF2, 7 differences between them of over 0.2 eV (0.61 on average) were 25% off, and 100% had the right sign. So rev-vdW-DF2 missed our pass mark (0.2 eV and 25%, with differences under 50% off and 85% right in sign). Trends between faces are barely tested. No measured case had a halogen, a precursor or a large ligand, or was on Mo or a compound.", "A random 75 early fragments were searched again, about three times as hard and from another seed. In rev-vdW-DF2 that found a state over 0.1 eV lower (3% of a mean formation energy) in 6 of them, by at most 0.8 eV. The larger ones among them had had about 50 to 65 starts on PET-MAD, where later ones have 112."], "first_starts_that_became_something_else_on_PET-MAD": {"CH2NH* + H*": 1}, "formation_energy_eV": {"reaction": "CH4(g) + NH3(g) → CH3NH* + 1.5 H2(g)", "rev-vdW-DF2": -0.59, "r²SCAN+rVV10": -0.58, "optB88-vdW": -0.62, "RPBE": 0.21, "range": "0.83 eV, 166% of their mean size (0.04 eV without RPBE)", "signs": "differ, but only by RPBE's"}, "in_rev-vdW-DF2": {"bonded": "N to 1 Si and 1 Zr", "bonds_to_the_slab_Å": {"N5–Si(s)": [1.83], "N5–Zr(s)": [2.36]}, "own_bonds_Å": {"C1–H2": 1.1, "C1–H3": 1.1, "C1–H4": 1.1, "C1–N5": 1.48, "N5–H6": 1.03}, "bader_charge_e": -0.74, "bader_charges_e": {"C1": 0.31, "H2": 0.03, "H3": 0.01, "H4": 0.02, "N5": -1.46, "H6": 0.36}, "work_function_eV": {"clean": 4.95, "with_it": 4.35}, "d_band_centre_of_the_bonded_atoms_when_clean_eV": 1.3, "largest_move_of_a_slab_atom_Å": 0.23, "wavenumbers_cm-1": "106 134 183 270 320 487 774 1016 1050 1109 1328 1403 1438 1447 2925 2993 3015 3293", "poses_and_their_eV_above_it_on_the_structures_mesh": [["N to 1 Si and 1 Zr", 0.0], ["N to 1 Si and 1 Zr", 0.7]], "structure_Å": "C1 0.00 0.00 1.93; H2 0.60 0.86 1.60; H3 0.63 -0.65 2.57; H4 -0.85 0.38 2.52; N5 -0.50 -0.74 0.75; H6 -1.08 -1.53 1.06; Zr(s) -1.69 0.24 -1.04; Si(s) 0.61 -1.30 -0.58"}, "run_times": ["a search for a fragment's poses with the learned potential PET-MAD (60 atoms): 140 s on 16 vCPUs (Intel Xeon).", "relaxations with a learned potential, and not DFT (60 atoms): 9 s on one shared H100.", "rev-vdW-DF2 relaxation of a slab, 3 runs (54 to 60 atoms): 18 to 48 s each on 16 vCPUs (AMD EPYC).", "rev-vdW-DF2 single point on a slab, with a search for lower electronic states, 3 runs (54 to 60 atoms): 11 to 128 s each on 16 vCPUs (AMD EPYC).", "r²SCAN+rVV10 single point on a slab, with a search for lower electronic states, 2 runs (54 to 60 atoms): 105 to 126 s each on 16 vCPUs (AMD EPYC, Intel Xeon).", "optB88-vdW single point on a slab, with a search for lower electronic states, 2 runs (54 to 60 atoms): 50 to 53 s each on 16 vCPUs (Intel Xeon).", "RPBE single point on a slab, with a search for lower electronic states, 2 runs (54 to 60 atoms): 16 to 34 s each on 16 vCPUs (AMD EPYC, Intel Xeon).", "rev-vdW-DF2 force constants of an adsorbate by finite differences in the DFT code (60 atoms): 644 s on 16 vCPUs (Intel Xeon)."]}